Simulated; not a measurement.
{"material": "amorphous SiO₂/largely crystalline HfO₂ with an oxide layer of 75% Y and 25% Ta", "family": "dipole layers between amorphous silica and largely crystalline hafnia", "design": {"dopant": "Y", "codopant": "Ta", "share": 25}, "added_cations_1e14_per_cm2": {"Ta": 1.81, "Y": 5.44}, "method": "Learned potentials made this structure. NEP89 quenched the two films, and PET-MAD relaxed them, and then, with every mass set to 25 u, melted the middle of the stack at 5000 K, held it at 3200 K for 4.5 ps, cooled it to 1400 K in 9 ps and then to 100 K, and relaxed it. r²SCAN at 500 eV (PAW, Γ point, dipole correction) then relaxed it for up to 12 steps, towards 0.12 eV/Å. Atoms tagged 0 stayed where the potentials put them, and those tagged 2 moved as one body. The undoped stacks' and crystalline oxides' values were calculated beforehand in the DFT code, with the same PAW files. A threshold shift is the vacuum step of a blank, which is the same stack with a layer of HfO₂, less this stack's.", "check_against_measurements": "This method missed its check: for six elements, differences between mean shifts were 0.32 V off, where 0.25 was allowed and predicting no change gives 0.44. That supports a large change's direction, and not its size. The other quantities are unchecked. Measured with Y alone, in other stacks: −0.14 V for 0.1 nm of its oxide, and −0.22 V for 0.7 nm (Zheng et al., IEEE Transactions on Electron Devices, 2022).", "limits": "There is no silicon channel, gate metal or fixed charge, and the layer was put at the interface by hand. The potentials have no explicit long-range electrostatics. PET-MAD's energies favour large dipoles more than r²SCAN's do, so it probably exaggerates differences between layers. The slab's free faces can set its gap. The melt's height is fixed by an assumed volume for each oxide, which the added thickness mostly repeats.", "note": "This is one small glass. Its step scatters from glass to glass by 0.6 to 1.2 V, depending on the layer, so only the mean of many is a prediction. A state's shares are as the DFT code divides it among the atoms, and another division would give other shares.", "zero_of_the_shifts": "The blank only adds HfO₂ to HfO₂, which should shift nothing, yet its vacuum step lies 0.26 ± 0.05 V from that of the stack with no layer, for an unknown cause. So the zero of these shifts is unsure by about that much, and those from the blank were mostly more negative than the measured ones. This layer's mean shift is negative from the blank and positive from the stack with no layer, so the calculation doesn't show which way it moves a threshold.", "threshold_shift_of_all_cells_V": {"mean": -0.205, "standard_error": 0.072, "cells": 128, "mean_from_the_stack_with_no_layer": 0.06}, "r2SCAN": {"vacuum_step_hafnia_less_silica_eV": -1.238, "slab_gap_eV": 4.036, "highest_filled_state_shares": {"O": 0.94, "Si": 0.04, "Hf": 0.0, "Y": 0.02, "Ta": 0.0}, "lowest_empty_state_shares": {"O": 0.4, "Si": 0.01, "Hf": 0.16, "Y": 0.03, "Ta": 0.4}, "threshold_shift_V": 0.471, "largest_force_left_eV_per_angstrom": 0.248, "dopants": {"Ta": {"effective_coordination_number": 4.71, "oxygen_bond_angstrom": 1.927, "share_of_its_oxygens_on_Si": 0.33, "share_of_its_oxygens_on_Hf": 0.33}, "Y": {"effective_coordination_number": 4.91, "oxygen_bond_angstrom": 2.25, "share_of_its_oxygens_on_Si": 0.43, "share_of_its_oxygens_on_Hf": 0.43}}, "Si_O_Si_bridges": 42, "oxygens_on_one_Si": 12, "O_O_bonds": 0}, "structure_from_the_learned_potentials": {"cell_angstrom": [10.5, 10.5, 29.0], "elements": "O Si Si O O Si Si O O Si O O O O O O Si Si O O O O O Si O O O O O Si O O Si Si Si O O O O O Si O Si O O Si O Si O O O O O O Si Si Si O Si O Si O O O O O Si Si Si O O O O O Hf O O O O O Hf O Hf O Hf O O O O Hf O O O O O Hf O Hf Hf O Hf O O Hf Hf O O O O Hf O O Hf O O Hf Hf O Hf Hf O Hf Hf O O O Hf O O O O Hf O Hf O O Hf Hf O O O O O O O O O Y Y O O O O Ta Y O O O Y Y O O Y O Ta O", "tags": "1000100101101101111100110000111110100111001011001001100111001011001001112222122121212212112222211222212112121122122112121111112121122112221111111111111111111111111111", "positions_angstrom": [[3.506, 10.453, 14.961], [0.858, 0.258, 6.393], [0.683, 7.931, 6.046], [0.767, 7.976, 7.676], [9.508, 2.763, 12.62], [5.648, 7.048, 6.3], [1.409, 3.101, 6.458], [7.439, 0.15, 14.817], [6.904, 7.275, 5.248], [2.119, 9.99, 14.257], [0.608, 8.015, 11.776], [8.52, 2.298, 7.921], [4.631, 10.278, 10.686], [3.047, 7.714, 12.306], [2.857, 6.079, 7.765], [2.124, 10.028, 12.625], [2.918, 6.111, 12.056], [4.788, 1.401, 10.516], [8.706, 7.506, 11.142], [2.087, 9.015, 9.946], [10.346, 3.455, 6.2], [1.143, 9.414, 5.512], [1.012, 0.513, 14.939], [9.748, 8.753, 11.284], [4.306, 6.373, 5.644], [8.108, 4.556, 6.699], [7.948, 8.412, 7.332], [8.141, 2.042, 5.448], [9.455, 9.76, 12.519], [7.416, 2.474, 9.14], [9.452, 4.869, 11.099], [0.781, 2.98, 10.471], [5.5, 6.374, 11.1], [8.178, 8.204, 5.712], [5.998, 9.409, 10.854], [1.36, 10.481, 7.916], [1.685, 6.778, 5.518], [3.23, 1.731, 10.022], [6.566, 9.236, 9.336], [2.303, 6.102, 10.524], [8.206, 0.493, 6.001], [6.148, 6.028, 7.448], [9.777, 3.237, 11.106], [6.993, 0.261, 7.096], [2.106, 5.167, 13.088], [2.034, 8.755, 11.576], [1.627, 2.932, 8.046], [8.802, 3.104, 6.524], [10.064, 9.335, 9.748], [5.395, 8.51, 7.029], [6.852, 3.969, 8.95], [8.441, 2.428, 10.445], [4.765, 6.272, 9.642], [9.749, 0.4, 6.516], [2.838, 5.842, 6.171], [2.192, 2.893, 9.562], [8.41, 6.029, 10.582], [6.945, 5.637, 11.187], [6.639, 9.308, 7.765], [1.596, 1.596, 5.825], [4.124, 6.502, 16.529], [2.412, 4.269, 5.886], [5.704, 7.928, 11.436], [6.066, 1.604, 9.387], [9.667, 7.594, 5.522], [8.064, 9.692, 5.007], [3.294, 5.685, 9.289], [0.899, 9.18, 8.767], [7.376, 5.182, 8.017], [8.384, 6.034, 8.959], [0.871, 5.209, 16.745], [3.271, 4.099, 9.505], [4.623, 6.558, 22.182], [4.292, 8.308, 23.993], [3.144, 10.058, 23.567], [7.101, 4.808, 23.947], [3.593, 10.136, 18.247], [9.546, 8.311, 23.99], [7.144, 10.062, 21.987], [8.556, 1.247, 20.283], [0.48, 1.309, 22.46], [8.59, 4.642, 19.809], [5.737, 4.808, 22.468], [5.941, 8.53, 20.354], [3.147, 3.058, 23.564], [1.849, 4.814, 23.943], [2.819, 6.369, 15.585], [7.15, 6.552, 21.985], [6.017, 1.264, 20.27], [7.388, 10.04, 19.858], [4.62, 3.058, 22.174], [4.618, 10.061, 22.182], [9.871, 6.562, 22.177], [1.848, 1.309, 23.933], [9.545, 4.814, 23.993], [2.192, 10.07, 19.847], [3.29, 4.89, 20.081], [8.4, 6.559, 23.57], [5.735, 1.311, 22.472], [9.543, 1.304, 23.988], [8.398, 3.06, 23.575], [1.562, 8.544, 14.81], [1.895, 3.062, 21.981], [2.073, 3.122, 19.788], [4.828, 4.804, 18.796], [7.15, 3.059, 21.989], [3.258, 8.265, 20.003], [9.871, 3.063, 22.185], [0.762, 1.366, 20.374], [9.986, 1.234, 18.809], [9.864, 10.059, 22.172], [7.104, 8.308, 23.939], [9.739, 4.539, 17.91], [1.895, 10.056, 21.98], [1.899, 6.558, 21.98], [7.472, 2.98, 19.902], [7.64, 6.44, 19.882], [4.289, 1.313, 23.993], [4.818, 8.346, 18.698], [3.147, 6.558, 23.568], [8.79, 10.132, 18.287], [4.757, 1.344, 18.669], [2.015, 6.577, 19.741], [8.491, 8.307, 20.039], [0.793, 4.865, 20.02], [3.536, 3.061, 18.287], [0.486, 4.813, 22.466], [0.845, 2.717, 18.118], [1.851, 8.311, 23.937], [1.215, 7.43, 17.925], [0.702, 8.257, 20.284], [8.398, 10.058, 23.569], [7.101, 1.313, 23.948], [9.96, 8.439, 18.546], [6.085, 10.005, 18.188], [4.291, 4.804, 23.988], [0.484, 8.312, 22.462], [5.733, 8.31, 22.468], [0.825, 10.182, 18.367], [4.864, 7.957, 16.489], [6.088, 4.726, 20.389], [9.833, 8.377, 16.309], [6.083, 6.585, 18.657], [3.602, 6.5, 18.136], [9.173, 6.524, 18.368], [0.084, 6.138, 14.601], [6.087, 3.139, 18.4], [2.55, 1.67, 16.271], [9.114, 4.306, 14.214], [8.731, 2.702, 18.197], [5.058, 5.163, 16.585], [5.37, 2.12, 11.821], [6.998, 10.195, 11.781], [1.759, 4.612, 14.911], [5.582, 10.101, 15.822], [0.45, 3.34, 14.882], [8.471, 4.514, 16.358], [3.128, 3.454, 15.319], [6.417, 3.425, 16.134], [7.321, 1.603, 12.626], [3.241, 1.337, 20.08], [7.233, 3.214, 14.224], [9.486, 9.955, 14.627], [4.98, 1.541, 16.575], [0.806, 7.219, 15.972], [4.48, 5.632, 12.125]]}, "structure_after_r2SCAN": {"cell_angstrom": [10.5, 10.5, 29.0], "elements": "O Si Si O O Si Si O O Si O O O O O O Si Si O O O O O Si O O O O O Si O O Si Si Si O O O O O Si O Si O O Si O Si O O O O O O Si Si Si O Si O Si O O O O O Si Si Si O O O O O Hf O O O O O Hf O Hf O Hf O O O O Hf O O O O O Hf O Hf Hf O Hf O O Hf Hf O O O O Hf O O Hf O O Hf Hf O Hf Hf O Hf Hf O O O Hf O O O O Hf O Hf O O Hf Hf O O O O O O O O O Y Y O O O O Ta Y O O O Y Y O O Y O Ta O", "tags": "1000100101101101111100110000111110100111001011001001100111001011001001112222122121212212112222211222212112121122122112121111112121122112221111111111111111111111111111", "positions_angstrom": [[3.761, 11.05, 14.452], [0.858, 0.258, 6.393], [0.683, 7.931, 6.046], [0.767, 7.976, 7.676], [9.557, 2.664, 12.638], [5.648, 7.048, 6.3], [1.409, 3.101, 6.458], [7.564, 0.964, 14.431], [6.904, 7.275, 5.248], [2.365, 10.583, 13.815], [0.742, 8.246, 11.79], [8.52, 2.298, 7.921], [4.602, 10.274, 10.58], [3.176, 7.962, 12.182], [2.857, 6.079, 7.765], [2.26, 10.42, 12.2], [2.94, 6.361, 11.992], [4.706, 1.403, 10.45], [8.89, 7.447, 11.191], [2.151, 9.034, 9.817], [10.346, 3.455, 6.2], [1.143, 9.414, 5.512], [1.285, 1.144, 14.448], [9.825, 8.8, 11.258], [4.306, 6.373, 5.644], [8.108, 4.556, 6.699], [7.948, 8.412, 7.332], [8.141, 2.042, 5.448], [9.432, 9.928, 12.318], [7.417, 2.477, 9.122], [9.425, 4.822, 11.19], [0.779, 2.974, 10.467], [5.532, 6.456, 11.082], [8.178, 8.204, 5.712], [6.012, 9.5, 10.844], [1.36, 10.481, 7.916], [1.685, 6.778, 5.518], [3.2, 1.714, 9.868], [6.633, 9.291, 9.344], [2.334, 6.286, 10.465], [8.206, 0.493, 6.001], [6.148, 6.028, 7.448], [9.802, 3.168, 11.131], [6.993, 0.261, 7.096], [2.005, 5.502, 12.968], [2.149, 8.973, 11.44], [1.627, 2.932, 8.046], [8.802, 3.104, 6.524], [10.065, 9.319, 9.703], [5.395, 8.51, 7.029], [6.852, 3.969, 8.95], [8.45, 2.463, 10.425], [4.799, 6.29, 9.63], [9.749, 0.4, 6.516], [2.838, 5.842, 6.171], [2.181, 2.916, 9.546], [8.454, 6.031, 10.576], [6.973, 5.702, 11.161], [6.639, 9.308, 7.765], [1.596, 1.596, 5.825], [4.179, 7.263, 16.046], [2.412, 4.269, 5.886], [5.811, 7.996, 11.415], [6.08, 1.618, 9.424], [9.667, 7.594, 5.522], [8.064, 9.692, 5.007], [3.305, 5.734, 9.287], [0.899, 9.18, 8.767], [7.376, 5.182, 8.017], [8.428, 5.998, 8.96], [0.948, 5.922, 16.509], [3.212, 4.157, 9.583], [4.902, 7.39, 21.645], [4.572, 9.14, 23.456], [3.423, 10.89, 23.03], [7.38, 5.64, 23.41], [3.793, 10.986, 17.673], [9.825, 9.143, 23.453], [7.423, 10.893, 21.45], [8.821, 2.103, 19.729], [0.759, 2.14, 21.924], [8.756, 5.602, 19.191], [6.016, 5.639, 21.931], [6.255, 9.265, 19.814], [3.426, 3.89, 23.028], [2.128, 5.645, 23.406], [2.85, 6.944, 15.189], [7.429, 7.384, 21.448], [6.308, 2.11, 19.743], [7.659, 10.893, 19.324], [4.899, 3.89, 21.637], [4.898, 10.893, 21.645], [10.15, 7.394, 21.64], [2.127, 2.14, 23.396], [9.824, 5.645, 23.456], [2.426, 10.872, 19.316], [3.547, 5.735, 19.589], [8.679, 7.39, 23.033], [6.014, 2.142, 21.935], [9.822, 2.136, 23.452], [8.677, 3.891, 23.038], [1.88, 9.15, 14.418], [2.174, 3.894, 21.444], [2.368, 3.924, 19.275], [5.067, 5.619, 18.286], [7.429, 3.891, 21.452], [3.506, 9.092, 19.478], [10.15, 3.894, 21.648], [1.02, 2.142, 19.86], [10.291, 2.082, 18.27], [10.143, 10.89, 21.635], [7.383, 9.14, 23.402], [9.57, 5.547, 17.201], [2.174, 10.887, 21.443], [2.178, 7.39, 21.443], [7.756, 3.842, 19.356], [7.784, 7.39, 19.343], [4.568, 2.145, 23.456], [5.036, 9.127, 18.184], [3.426, 7.389, 23.031], [9.038, 11.014, 17.739], [5.03, 2.18, 18.171], [2.224, 7.349, 19.242], [8.781, 9.188, 19.522], [1.058, 5.66, 19.617], [3.914, 3.913, 17.898], [0.764, 5.644, 21.929], [1.404, 3.218, 17.583], [2.13, 9.142, 23.4], [1.369, 8.192, 17.424], [0.954, 9.126, 19.738], [8.677, 10.89, 23.032], [7.38, 2.144, 23.411], [10.186, 9.307, 17.987], [6.305, 10.765, 17.697], [4.57, 5.636, 23.451], [0.763, 9.144, 21.925], [6.012, 9.141, 21.932], [1.105, 11.0, 17.761], [4.924, 8.711, 15.974], [6.335, 5.56, 19.851], [10.096, 9.284, 15.77], [6.271, 7.422, 18.067], [3.761, 7.29, 17.666], [9.176, 7.5, 17.678], [0.07, 6.743, 14.346], [6.41, 3.943, 17.808], [2.671, 1.998, 16.035], [9.086, 4.851, 13.749], [9.119, 3.618, 17.712], [5.139, 5.957, 16.068], [5.111, 2.208, 11.757], [6.861, 10.389, 11.823], [1.702, 5.091, 14.827], [5.748, 10.777, 15.369], [0.249, 3.964, 14.774], [8.262, 5.336, 15.756], [3.072, 3.936, 15.142], [6.21, 4.144, 15.492], [7.136, 1.952, 12.445], [3.518, 2.118, 19.569], [7.188, 3.856, 13.66], [9.652, 10.911, 14.129], [5.142, 2.241, 16.087], [0.934, 7.938, 15.498], [4.478, 5.792, 12.129]]}, "run_times": ["melt and quench of 2 cells with the learned potential PET-MAD, 64 runs (166 atoms): 3,038 to 5,411 s each on 4 vCPUs (AMD EPYC).", "r²SCAN relaxation, 128 runs (166 atoms): 117 to 782 s each on 16 vCPUs (AMD EPYC, Intel Xeon).", "HSE06 single point, 4 runs (166 atoms): 373 to 841 s each on 16 vCPUs (AMD EPYC, Intel Xeon)."]}